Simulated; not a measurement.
{"formula": "TlMoH2Br8", "space_group": "P-1", "property": "electric field gradients and quadrupole couplings", "method": {"name": "r²SCAN+U+rVV10 (U = 2.7 eV on Mo)", "program": "dft", "known_error": "In our tests on 74 crystals, none a known magnet or with a U, 83 quadrupole couplings lay typically 10% from the measured ones, but small ones can be far off, and in four salts with nearly degenerate d orbitals Fe's Mössbauer splittings were mostly 1.6 to 3 times too large."}, "notes": ["The gradients are for atoms at rest. Vzz is the tensor's principal value of largest size. A coupling is the size of eQVzz/h, for the isotope's tabulated quadrupole moment Q (Stone, IAEA, INDC(NDS)-0833, 2021). A site's number counts its element's sites in the structure's order.", "Spin–orbit coupling is left out, which can move the gradients at and beside Tl. In our tests it moved some heavy elements' by next to nothing, and Bi's in Bi₂Se₃ by over half.", "We haven't compared a gradient at Tl with measurement, so the known error doesn't cover it.", "The gradients are those of the magnetic state, whose order, uneven filling of the orbitals or slight distortion can give a site a gradient or an asymmetry that the structure's symmetry forbids. Where it makes a site's atoms differ, the largest is given. An NQR line leaves out the hyperfine field of that order, which would split it.", "Our tests had no ²H.", "The remaining notes are on the crystal's structure and ground state.", "r²SCAN+U+rVV10 can choose the wrong magnetic order, or give one to a crystal that really has none."], "caution": "Some of these results are doubtful; see the notes after them.", "values": {"sites": {"Tl": {"Vzz_1e21_V_per_m2": -13.4, "asymmetry": 0.68}, "Mo": {"Vzz_1e21_V_per_m2": 10.4, "asymmetry": 0.27, "isotope": "95Mo", "quadrupole_coupling_size_MHz": 5.51, "highest_NQR_line_MHz": 1.63}, "H": {"Vzz_1e21_V_per_m2": 1.59, "asymmetry": 0.03, "isotope": "2H", "quadrupole_coupling_size_MHz": 0.11, "highest_NQR_line_MHz": 0.083}, "Br1": {"Vzz_1e21_V_per_m2": -26.4, "asymmetry": 0.53, "Vzz_axis": "at 90° to its shortest bond (to Mo)", "isotope": "79Br", "quadrupole_coupling_size_MHz": 197, "highest_NQR_line_MHz": 103}, "Br2": {"Vzz_1e21_V_per_m2": -29.2, "asymmetry": 0.29, "Vzz_axis": "at 76° to the line to its nearest atom, an H", "isotope": "79Br", "quadrupole_coupling_size_MHz": 218, "highest_NQR_line_MHz": 111}, "Br3": {"Vzz_1e21_V_per_m2": -23.6, "asymmetry": 0.9, "Vzz_axis": "at 90° to its shortest bond (to Mo)", "isotope": "79Br", "quadrupole_coupling_size_MHz": 176, "highest_NQR_line_MHz": 99.2}, "Br4": {"Vzz_1e21_V_per_m2": 57.0, "asymmetry": 0.32, "Vzz_axis": "towards a neighbouring H", "isotope": "79Br", "quadrupole_coupling_size_MHz": 426, "highest_NQR_line_MHz": 216}}}, "structure": {"cell": {"a": 6.711, "b": 7.32, "c": 7.425, "alpha": 67.75, "beta": 88.38, "gamma": 87.37}, "sites": [["Tl", "1a", 0, 0, 0], ["Mo", "1g", 0, 0.5, 0.5], ["H", "2i", 0.2936, 0.317, 0.127], ["Br", "2i", 0.1658, 0.1543, 0.6052], ["Br", "2i", 0.1796, 0.5969, 0.1633], ["Br", "2i", 0.2885, 0.6152, 0.6277], ["Br", "2i", 0.3803, 0.1235, 0.1501]], "relaxed_in": "r²SCAN+U+rVV10 (U = 2.7 eV on Mo)", "starting_structure": "a calculated one from the Alexandria database"}, "ground_state": {"method": "r²SCAN+U+rVV10", "program": "dft", "energy_above_hull_meV_per_atom": 92, "magnetic_order": "ferromagnetic", "kind_of_order_is_decided_in_this_method": false}, "notes_on_the_results": {"notes": ["By Löwdin's projections, Br1's p orbital along the axis of Vzz holds 1.89 electrons, and the two across it 1.67 each on average; Br2's p orbital along the axis of Vzz holds 1.94 electrons, and the two across it 1.68 each on average; Br4's p orbital along the axis of Vzz holds 1.34 electrons, and the two across it 1.91 each on average. These counts move charge from anions to cations, so they compare only between sites with like neighbours, and to about 0.03 electron. In our tests such counts followed large changes of a gradient, but not always those of about 10%.", "Where the asymmetry is near 1, Vzz's sign and axis say little.", "The remaining notes are on the crystal's structure and ground state.", "The magnetic order is undecided, since the lowest states are too close to rank with confidence.", "The gap depends on the order: in r²SCAN+U+rVV10 and on the same k-points, another state, with opposed spins and no net moment, has a gap that is 0.06 eV wider.", "The electrons with a U may settle in several states, and this is the lowest that a search found in this cell.", "The gap in r²SCAN+U+rVV10 may be too narrow, but a U on Mo or W can also open a gap in a crystal that is really a metal."]}, "run_times": {"this_property": ["r²SCAN+U+rVV10 single point with electric field gradients (12 atoms, 144 k-points, spin-polarised): 43 s on 16 vCPUs (Intel Xeon).", "r²SCAN+U+rVV10 single point (12 atoms, 144 k-points, spin-polarised): 46 s on 16 vCPUs (Intel Xeon).", "Together these used 24 vCPU-minutes."]}}